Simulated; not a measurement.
{"subject": "Diffusion of one Re adatom on Ir(110)", "series": ["Adatoms on Ir(110), in which the adatom changes", "Re adatoms on metals' fcc (110) faces, in which the substrate's metal changes"], "substrate": "The cell has Ir₈₄ and one adatom, in 10.83 × 11.49 Å at 90°, and is 23.6 Å high. It was cut from the fcc crystal (a = 3.830 Å in PBEsol), with close-packed rows along x, and its lowest 36 atoms are held. The clean slab was relaxed in each semilocal method, also from one random shake, which found nothing lower by over 0.02 eV. No other reconstruction was tried, whatever the real face does.", "method": {"PBEsol": "Plane-wave PAW in the DFT code, with a cutoff of 420 eV (the middle of a smooth one), 3 × 3 k-points centred on Γ, Gaussian smearing of 0.15 eV extrapolated to zero, and a dipole correction. Spin is collinear, with a free moment. Each site and saddle is converged to 0.03 eV/Å on DFT's own forces, and each saddle's DFT curvature along its path is negative or nearly zero, unless a doubt says otherwise. Forces had an SCF tolerance of 1e-6 eV an atom, which is looser than the default. Each energy had the default, and the program's search for lower electronic states. In a magnetic slab that search keeps the order of the slab's moments.", "r²SCAN+rVV10": "Converged in the same way at its own lattice constant (+0.1%), with a cutoff of 570 eV. Its points began at PBEsol's, and it had no search of its own for other sites or paths.", "RPBE": "Converged in the same way at its own lattice constant (+1.5%), with a cutoff of 420 eV. Its points began at PBEsol's, and it had no search of its own for other sites or paths.", "search": "The learned potential PET-MAD-S v1.6.0 and then PET-OMAD-S v1.0.0, corrected to this case's 27 PBEsol points, proposed the structures. From 9 unlike places it found 1 site and traced 2 paths between sites, and 2 exchanges with one surface atom, of which DFT followed the lowest if it came within about 0.6 eV of the hops. Every energy here is DFT's, but which sites a saddle joins, and the stability of each point in other directions, rest on that corrected potential.", "left_out": "The energies have no zero-point or thermal part, and no spin–orbit coupling. The cell is neutral, and the surface has no defects but those named."}, "known_errors": ["Against 87 measured barriers on flat faces, mostly of metals, r²SCAN+rVV10's median error is 26% (0.08 eV), more often too high than too low, which misses our mark of 20%. Between cases that share an adatom or a substrate and differ by over 0.1 eV, it has the right order in 169 of 186 pairs, with a mean error of 47% of the mean difference. The measurements have errors too, and those of different laboratories sometimes differ severalfold. On the 67 that all three have, the median errors are 25% in r²SCAN+rVV10, 26% in PBEsol and 19% in RPBE.", "Against 26 measured adsorption energies of metal atoms, nearly all on metals, r²SCAN+rVV10's median error is 26% (0.53 eV; always guessing the measured median gives 15%), and it binds too strongly in 21. That misses our mark of 10%.", "A harder search from other starts, begun on another potential, was made for 24 random cases of this sort. It changed none of 31 barriers by over 0.03 eV, and 2 more had a value in only one of the searches. Rearranged structures are only met by chance, and it met one over 0.1 eV below the usual search's lowest in 1 of those cases. In one its lowest site was 1.6 eV (20%) higher.", "In 15 random cases on flat metals, two more layers with a finer k-mesh and more vacuum changed barriers by a mean of 0.01 eV (2% of their mean size) and at most 0.03 eV, and adsorption energies by a mean of 0.04 eV (1% or less of their mean size) and at most 0.14 eV. In 1 case the larger cell gave no barrier. In one more the two cells' lowest sites were unlike structures, 2.8 eV apart.", "In 11 random cases on flat metals, a wider cell changed barriers by a mean of 0.01 eV (3% of their mean size) and at most 0.07 eV, and adsorption energies by a mean of 0.04 eV (1% of their mean size) and at most 0.11 eV. In one more the two cells' lowest sites were unlike structures, 1.1 eV apart."], "meanings": "An adsorption energy is from the clean slab and the free atom, and is negative where the atom binds. A barrier for hopping is the highest saddle on the lowest route that was found from the adatom's lowest site to a copy of it, less that site's energy. A structure counts as rearranged, and not as a site, if an atom of the slab has left its place, or if the adatom lies over 2 Å below where it would touch the slab from above (by covalent radii). In an exchange the adatom takes a surface atom's place, and that atom becomes the adatom. Its barrier also counts from the lowest site.", "doubts": ["Some of these results are doubtful; see the notes after them."], "energies_eV": {"barrier for hopping, in the easiest direction": {"PBEsol": 1.171, "r²SCAN+rVV10": 1.066, "RPBE": 1.046}, "barrier for hopping, in any other direction": {"PBEsol": 2.096, "r²SCAN+rVV10": 1.829, "RPBE": 1.706}, "barrier for exchange with a surface atom": {"PBEsol": 0.914, "r²SCAN+rVV10": 0.852, "RPBE": 0.803}, "adsorption energy": {"PBEsol": -7.711, "r²SCAN+rVV10": -6.891, "RPBE": -6.019}}, "agreement_between_methods": ["The barrier for hopping spans 0.125 eV among these 3 methods, or 11% of their mean size.", "The adsorption energy spans 1.692 eV among these 3 methods, or 25% of their mean size.", "Of the easiest hop and exchange, exchange is lower in PBEsol, r²SCAN+rVV10 and RPBE.", "They agree on the sign of each energy that more than one of them gives."], "rates_per_second": {"about": "At 25, 100, 250 and 400 °C, for crossing one copy of that saddle from the site that its barrier counts from, by transition-state theory with no tunnelling or recrossing. Every method takes PBEsol's prefactors, which treat the adatom alone, on a held slab, as a quantum harmonic oscillator. The prefactors haven't been checked against measurements, and an error of 0.1 eV in a barrier changes a rate 49-fold at 25 °C and 5.6-fold at 400 °C.", "hopping, in the easiest direction": {"prefactor": "1.4e12, 1.4e12, 1.4e12, 1.4e12 (from vibrations of 2.1, 2.8 and 5.5 THz at the site, and 4.6 and 4.9 THz across the saddle)", "PBEsol": "2.3e-8, 2.2e-4, 7.6e0, 2.5e3", "r²SCAN+rVV10": "1.4e-6, 5.8e-3, 7.8e1, 1.5e4", "RPBE": "3.0e-6, 1.1e-2, 1.2e2, 2.1e4", "fastest_over_slowest": "1.3e2, 49, 16, 8.6"}, "hopping, in any other direction": {"prefactor": "1.3e12, 1.3e12, 1.3e12, 1.3e12 (from vibrations of 2.1, 2.8 and 5.5 THz at the site, and 4.3 and 5.8 THz across the saddle)", "PBEsol": "4.8e-24, 6.3e-17, 8.3e-9, 2.6e-4", "r²SCAN+rVV10": "1.6e-19, 2.6e-13, 3.1e-6, 2.6e-2", "RPBE": "1.9e-17, 1.2e-11, 4.8e-5, 2.2e-1", "fastest_over_slowest": "3.9e6, 1.9e5, 5.7e3, 8.3e2"}, "exchange with a surface atom": {"prefactor": "1.4e12, 1.4e12, 1.4e12, 1.4e12 (assumed to be that for hopping in the easiest direction, so these rates may be tenfold off or more)", "PBEsol": "5.1e-4, 6.5e-1, 2.3e3, 2.1e5", "r²SCAN+rVV10": "5.7e-3, 4.5e0, 9.0e3, 6.0e5", "RPBE": "3.9e-2, 2.1e1, 2.7e4, 1.4e6", "fastest_over_slowest": "75, 32, 12, 6.8"}}, "routes_in_PBEsol": {"barrier for hopping, in the easiest direction": "The route runs along the close-packed rows. On the corrected potential the route has 1 move, of 2.7 Å, and advances by (2.7, 0.0) Å.", "barrier for hopping, in any other direction": "The route runs across the close-packed rows. On the corrected potential the route has 1 move, of 3.8 Å, and advances by (0.0, 3.8) Å.", "barrier for exchange with a surface atom": "On the corrected potential the Ir atom that is pushed out ends 4.5 Å from where the adatom was, across the close-packed rows."}, "sites_and_saddles_in_PBEsol": {"lowest site": {"place": "a hollow of the trough", "nearest_neighbours_A": "1 Ir at 2.47, 4 Ir at 2.54", "height_over_the_clean_slab's_outermost_atom_A": 1.2, "most_displaced_atom_of_the_slab": "Ir, by 0.13 Å", "adatom's_Bader_charge_e": 0.45, "adatom's_Hirshfeld_moment_muB": 0.0, "change_in_the_work_function_eV": -0.17, "atoms_around_the_adatom_A": "Re 0.00 0.00 0.00; Ir 0.00 0.00 -2.47; Ir -1.37 -1.82 -1.11; Ir 1.38 -1.82 -1.12; Ir -1.37 1.82 -1.11; Ir 1.38 1.82 -1.12; Ir -2.74 0.00 -2.41; Ir 2.75 0.00 -2.41"}, "saddle of the hop in the easiest direction": {"energy_over_the_lowest_site_eV": 1.171, "place": "a long bridge, in the trough", "nearest_neighbours_A": "2 Ir at 2.36, 2 Ir at 2.59", "height_over_the_clean_slab's_outermost_atom_A": 1.1, "most_displaced_atom_of_the_slab": "Ir, by 0.20 Å", "adatom's_Bader_charge_e": 0.45, "adatom's_Hirshfeld_moment_muB": 0.43, "cell's_moment_muB": 0.31, "change_in_the_work_function_eV": -0.24, "adatom's_rough_share_of_the_motion_along_the_path": 0.89, "atoms_around_the_adatom_A": "Re 0.00 0.00 0.00; Ir 0.00 -2.11 -1.06; Ir 0.00 2.11 -1.06; Ir 1.35 0.00 -2.21; Ir -1.35 0.00 -2.21; Ir 2.73 1.94 -1.06; Ir 2.73 -1.94 -1.06; Ir -2.73 1.94 -1.06; Ir -2.73 -1.94 -1.06"}, "saddle of the hop in another direction": {"energy_over_the_lowest_site_eV": 2.096, "place": "a short bridge, on a row", "nearest_neighbours_A": "2 Ir at 2.27", "height_over_the_clean_slab's_outermost_atom_A": 1.83, "most_displaced_atom_of_the_slab": "Ir, by 0.14 Å", "adatom's_Bader_charge_e": 0.3, "adatom's_Hirshfeld_moment_muB": 0.5, "cell's_moment_muB": 0.41, "change_in_the_work_function_eV": -0.46, "adatom's_rough_share_of_the_motion_along_the_path": 0.99, "atoms_around_the_adatom_A": "Re 0.00 0.00 0.00; Ir 1.46 0.00 -1.73; Ir -1.46 0.00 -1.73; Ir 0.00 -1.91 -3.03; Ir 0.00 1.92 -3.03; Ir -1.35 -3.83 -1.83; Ir 1.35 -3.83 -1.83; Ir -1.35 3.84 -1.83; Ir 1.35 3.84 -1.83; Ir 2.71 -1.92 -2.99; Ir -2.71 -1.92 -2.99; Ir 2.71 1.92 -2.99; Ir -2.71 1.92 -2.99; Ir 4.09 0.00 -1.83; Ir -4.09 0.00 -1.83"}, "saddle of the exchange": {"energy_over_the_lowest_site_eV": 0.914, "nearest_neighbours_A": "1 Ir at 2.32, 1 Ir at 2.41, 1 Ir at 2.52, 1 Ir at 2.63, 1 Ir at 2.75", "height_over_the_clean_slab's_outermost_atom_A": 0.87, "most_displaced_atom_of_the_slab": "Ir, by 0.82 Å", "adatom's_Bader_charge_e": 0.52, "adatom's_Hirshfeld_moment_muB": 0.0, "change_in_the_work_function_eV": -0.01, "adatom's_rough_share_of_the_motion_along_the_path": 0.24, "atoms_around_the_adatom_A": "Re 0.00 0.00 0.00; Ir -0.76 -2.16 -0.41; Ir 0.87 0.44 -2.21; Ir -0.54 2.32 -0.82; Ir 2.08 -1.40 -0.82; Ir -1.87 0.36 -1.98; Ir 2.17 2.30 -0.84; Ir -3.29 -1.59 -0.85; Ir -0.56 -1.52 -3.45; Ir 0.80 -3.42 -2.07; Ir -3.26 2.33 -0.84; Ir 3.54 0.41 -2.06"}, "end of the exchange": {"nearest_neighbours_A": "1 Ir at 2.45, 1 Ir at 2.55, 2 Ir at 2.61, 2 Ir at 2.64, 1 Ir at 2.66, 1 Ir at 2.80", "height_over_the_clean_slab's_outermost_atom_A": 0.02, "most_displaced_atom_of_the_slab": "Ir, by 2.50 Å, with its neighbours 1 Re at 2.45, 1 Ir at 2.53, 1 Ir at 2.61, 1 Ir at 2.65, 1 Ir at 2.81 Å", "place": "in the place of the atom that it pushed out", "adatom's_Bader_charge_e": 0.69, "adatom's_Hirshfeld_moment_muB": 0.0, "change_in_the_work_function_eV": -0.08, "atoms_around_the_adatom_A": "Re 0.00 0.00 0.00; Ir -1.23 -1.70 1.26; Ir 1.33 -1.81 -1.21; Ir -1.39 -1.80 -1.26; Ir -0.04 0.11 -2.61; Ir -1.38 1.95 -1.12; Ir 1.30 1.99 -1.14; Ir 2.65 0.08 -0.01; Ir -2.80 0.04 0.03; Ir -0.05 -3.70 0.05; Ir 2.68 0.10 -2.63; Ir -2.76 0.10 -2.63; Ir -0.04 3.93 -0.01"}}, "clean_surface": {"work_function_eV": {"PBEsol": 5.07, "r²SCAN+rVV10": 5.05, "RPBE": 4.83}, "top_layer's_d_band_centre_from_the_Fermi_level_eV": {"PBEsol": {"Ir": -2.09}}, "largest_Hirshfeld_moment_of_an_atom_muB": {"PBEsol": 0.0, "r²SCAN+rVV10": 0.41, "RPBE": 0.0}}, "free_atom": {"moment_muB": {"PBEsol": 5.0, "r²SCAN+rVV10": 5.0, "RPBE": 5.0}}, "notes_on_the_results": {"doubts": ["For the lowest site, saddle of the exchange and clean slab, the program warned in r²SCAN+rVV10 that it couldn't confirm the electronic state as the lowest.", "The clean slab is magnetic in r²SCAN+rVV10 (up to 0.41 μB on an atom), but not in PBEsol and RPBE. That magnetism may be an error of the functional, which its values then carry."]}, "run_times": ["r²SCAN+rVV10 relaxation of a bulk metal in the DFT code (1 atoms): 12 s on 8 vCPUs (AMD EPYC).", "r²SCAN+rVV10 relaxation of a clean slab (84 atoms): 2,723 s on 16 vCPUs (AMD EPYC).", "PBEsol relaxation of a bulk metal in the DFT code (1 atoms): 8 s on 8 vCPUs (AMD EPYC).", "PBEsol relaxation of a clean slab, 2 runs (84 atoms): 101 to 340 s each on 16 vCPUs (AMD EPYC).", "search for sites and paths on the learned potential PET-MAD-S v1.6.0 (85 atoms): 219 s on 8 vCPUs (AMD EPYC).", "PBEsol single points that steer the search in the DFT code, 4 runs (85 atoms): 18 to 37 s each on one H100.", "search for sites and paths on the learned potential PET-OMAD-S v1.0.0, corrected to the DFT points so far, 2 runs (85 atoms): 205 to 257 s each on 8 vCPUs (AMD EPYC).", "PBEsol points that settle a minimum, and its search for lower states, in the DFT code, 2 runs (85 atoms): 39 to 40 s each on one H100.", "PBEsol points that settle a saddle, and its search for lower states, in the DFT code, 4 runs (85 atoms): 48 to 81 s each on one H100.", "PBEsol single point of a clean slab, with the search for lower states, in the DFT code (84 atoms): 331 s on 16 vCPUs (AMD EPYC).", "PBEsol states of a free atom in the DFT code (1 atoms): 11 s on 8 vCPUs (AMD EPYC).", "PBEsol single points for the adatom's vibrations in the DFT code, 3 runs (85 atoms): 26 to 51 s each on one H100.", "r²SCAN+rVV10 single point of a clean slab, with the search for lower states, in the DFT code (84 atoms): 2,561 s on 16 vCPUs (AMD EPYC).", "r²SCAN+rVV10 states of a free atom in the DFT code (1 atoms): 43 s on 8 vCPUs (AMD EPYC).", "r²SCAN+rVV10 points that settle a minimum, and its search for lower states, in the DFT code (85 atoms): 131 s on one H100.", "r²SCAN+rVV10 points that settle a saddle, and its search for lower states, in the DFT code, 4 runs (85 atoms): 123 to 151 s each on one H100.", "RPBE relaxation of a bulk metal in the DFT code (1 atoms): 9 s on 8 vCPUs (AMD EPYC).", "RPBE relaxation of a clean slab, 2 runs (84 atoms): 121 to 388 s each on 16 vCPUs (AMD EPYC).", "RPBE single point of a clean slab, with the search for lower states, in the DFT code (84 atoms): 353 s on 16 vCPUs (AMD EPYC).", "RPBE states of a free atom in the DFT code (1 atoms): 10 s on 8 vCPUs (AMD EPYC).", "RPBE points that settle a minimum, and its search for lower states, in the DFT code (85 atoms): 56 s on one H100.", "RPBE points that settle a saddle, and its search for lower states, in the DFT code, 4 runs (85 atoms): 42 to 72 s each on one H100."]}